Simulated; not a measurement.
{"formula": "ZrP2S6", "space_group": "Fdd2", "property": "spin–orbit splittings at the band edges", "method": {"name": "r²SCAN with spin–orbit coupling", "program": "dft", "known_error": "In our tests on 11 semiconductors with no atom heavier than tellurium, r²SCAN's split-off energies were typically 5% under the measured ones (in Carrier and Wei, arXiv:cond-mat/0403409), while its gaps are usually too narrow, and its spin splittings have had only one test against measurement (Sakano et al., arXiv:1205.3005)."}, "notes": ["The bands, and so the gap, were made self-consistent with spin–orbit coupling, with no atom moved.", "Coordinates of k are in the reciprocal axes of the conventional cell.", "The remaining notes are on the crystal's structure and ground state.", "The gap in r²SCAN+rVV10 is typically 20 to 30% too narrow, by our tests."], "caution": "The crystal's structure or ground state is in some doubt; see the notes after the results.", "values": {"r²SCAN_gap_without_the_coupling_eV": 2.36, "r²SCAN_gap_with_the_coupling_eV": 2.36, "valence_top_at": "near k = (0.48, 0.27, 0.02)", "conduction_bottom_at": "Γ", "valence_spin_splitting_meV": 4, "conduction_spin_splitting_meV": 0, "conduction_spin_splitting_coefficient_α_eV_Å": "under 0.05"}, "structure": {"cell": {"a": 7.651, "b": 11.427, "c": 21.806}, "sites": [["Zr", "8a", 0, 0, 0], ["P", "16b", 0.1116, 0.062, 0.1613], ["S", "16b", 0.0148, 0.2229, 0.9844], ["S", "16b", 0.006, 0.224, 0.1696], ["S", "16b", 0.0116, 0.2762, 0.3316]], "relaxed_in": "r²SCAN+rVV10", "starting_structure": "a guess, made by putting other elements into another crystal's structure, and relaxing or resizing it with learned potentials"}, "ground_state": {"method": "r²SCAN+rVV10", "program": "dft", "energy_above_hull_meV_per_atom": 16, "magnetic_order": "none"}, "notes_on_the_results": {"notes": ["Without the coupling, neither edge is a threefold level that lies clear of the other bands, so no split-off energy is given.", "Spins at the valence edge: the band's two branches lie 4.1 meV apart. The edge lies 0.188 Å⁻¹ from the zone-boundary point k = (0.5, 0.5, 0.5), where time reversal makes them meet, and 37 meV higher than the band there. That is more than the splitting, so the edge has been moved by something else, and no linear coefficient describes it.", "Spins at the conduction edge: the band's two branches lie within 1 meV of each other. Near Γ they have no splitting that is linear in k, or one with a coefficient under 0.05 eV Å.", "The remaining notes are on the crystal's structure and ground state.", "The crystal lies 16 meV per atom above another structure of this formula, one from the Materials Project in space group P4_2/m."]}, "run_times": {"this_property": ["r²SCAN single point, 2 runs (18 atoms): 12 s (24 k-points) and 29 s (96 k-points) on 4 vCPUs (AMD EPYC).", "r²SCAN single point with band energies, 2 runs (18 atoms, 24 k-points): 12 s (bands at 28 k-points) and 17 s (bands at 54 k-points) on 16 vCPUs (AMD EPYC).", "r²SCAN single point with band energies (18 atoms, 24 k-points, bands at 15 k-points): 21 s on 4 vCPUs (AMD EPYC).", "r²SCAN+SOC single point with band energies (18 atoms, 24 k-points, with a search for the band edges over many further k-points): 86 s on 16 vCPUs (AMD EPYC).", "Together these used 35 vCPU-minutes."]}}